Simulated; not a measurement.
{"material": "amorphous Zr₀.₇Ta₀.₃O₂.₁₅ on 4H-SiC", "family": "amorphous insulators on GaN and silicon carbide", "design": {"channel": "4H-SiC", "host": "Zr", "guest": "Ta", "share": 0.3, "nitrogen": 0}, "what": "one cell of amorphous Zr₀.₇Ta₀.₃O₂.₁₅", "formula": "Ta10Zr23O71", "method": "Quenched from the melt with the learned potential PET-MAD, which also gave the vibrations, and relaxed with its cell in r²SCAN (our DFT code). The gap with vibrations is from one snapshot, so its difference from the gap at rest is noisy. A gap is at Γ. It passes over one filled level for every 20 anions, and up to as many empty ones that are spread over fewer than ten atoms. The optical permittivity is from r²SCAN in VASP.", "check_against_measurements": {"summary": "Barriers for holes were compared with 18 photoemission values from three groups, mostly of simple oxides on GaN. A change of insulator within one group's values was 0.63 eV off, against 1.03 eV for predicting no change, but among the metal oxides alone it was hardly better than predicting no change. Barriers for electrons failed the same check (1.6 eV off, no better than no change), and oxynitrides, the interface's own dipole and the other properties are unchecked.", "properties": {"barrier for holes": {"bar": "missed, with an error in a change of 0.63 eV, where 0.5 was allowed and predicting no change gives 1.03", "least_change_taken_as_resolved": "0.65 eV"}}, "failed": {"barrier for electrons": "an error in a change of 1.63 eV, against a bar of 0.50 and 1.60 for predicting no change"}}, "known_limit": "Against 12 measured cases on GaN and SiC, ten of this method's conduction edges were within about 0.8 eV, as often high as low. MgO's was about 3 eV too low, and that of an oxide of Al and Ti 1.5 eV too high. So a change in the barrier for electrons between insulators was no better than predicting none.", "caveats": ["By our own rule, a cell is partly crystallised if its cations' strongest Bragg peak is over half a perfect crystal's. Glassy ones have 0.15 to 0.4 of it, and some lie between.", "The hybrid's gaps of these glasses can miss those of real films by about 2 eV either way. Silica's is 9.9 eV against a measured 8.9 (Afanas'ev and Stesmans, 2000), and MgO's barriers on GaN are 2.3 eV for holes and 0.1 for electrons, against a measured 1.2 and 2.8 (Supardan and colleagues, 2019)."], "quench_ps": 13.8, "partly_crystallised": false, "density_g_cm3": 5.839, "optical_permittivity_zz": 4.172, "gap_ev": {"r2scan": 4.054, "hse06": 5.145, "dielectric_dependent_pbe0": 5.817, "dielectric_dependent_pbe0_with_vibrations": 5.762}, "cations": {"Ta": {"anions_around": 5.4, "median_bond_angstrom": 1.935}, "Zr": {"anions_around": 6.609, "median_bond_angstrom": 2.139}}, "largest_force_left_ev_angstrom": 0.033, "structure_from_learned_potential": {"lattice_angstrom": [[11.287, 0.0, 0.0], [0.0, 11.287, 0.0], [0.0, 0.0, 11.287]], "sites_fractional": [["Ta", 0.6093, 0.8645, 0.0959], ["O", 0.4012, 0.5592, 0.675], ["O", 0.9963, 0.3941, 0.6624], ["Ta", 0.8494, 0.829, 0.8866], ["O", 0.5053, 0.1969, 0.1707], ["O", 0.6121, 0.5976, 0.5231], ["O", 0.946, 0.4018, 0.1707], ["O", 0.682, 0.7881, 0.9539], ["O", 0.4967, 0.3704, 0.9678], ["O", 0.0989, 0.1186, 0.9343], ["O", 0.5607, 0.15, 0.8402], ["O", 0.6514, 0.4802, 0.7782], ["O", 0.1518, 0.4656, 0.0025], ["O", 0.8991, 0.2285, 0.3414], ["Zr", 0.4119, 0.042, 0.1199], ["Ta", 0.6255, 0.0316, 0.7511], ["O", 0.9533, 0.8505, 0.3497], ["O", 0.5182, 0.622, 0.8862], ["Ta", 0.4443, 0.622, 0.5296], ["Zr", 0.247, 0.3959, 0.357], ["O", 0.1173, 0.5602, 0.7408], ["Ta", 0.7231, 0.5526, 0.4058], ["Zr", 0.5939, 0.2187, 0.0053], ["O", 0.4129, 0.409, 0.2127], ["O", 0.0868, 0.0634, 0.534], ["O", 0.5821, 0.2387, 0.4151], ["O", 0.1491, 0.2495, 0.7338], ["Zr", 0.9075, 0.7582, 0.1984], ["O", 0.6025, 0.0314, 0.0459], ["O", 0.9245, 0.9689, 0.976], ["O", 0.0546, 0.8598, 0.1332], ["O", 0.8656, 0.9112, 0.5508], ["Zr", 0.4251, 0.5996, 0.2245], ["Zr", 0.4628, 0.1912, 0.5572], ["O", 0.1086, 0.0727, 0.2652], ["Zr", 0.1589, 0.6174, 0.1067], ["O", 0.925, 0.1973, 0.0884], ["O", 0.5197, 0.91, 0.7481], ["Zr", 0.1526, 0.7362, 0.7607], ["Ta", 0.0174, 0.538, 0.5749], ["O", 0.3395, 0.2438, 0.4316], ["Ta", 0.6886, 0.6023, 0.8797], ["Zr", 0.7707, 0.8941, 0.4042], ["Zr", 0.0354, 0.8781, 0.5162], ["O", 0.8326, 0.2316, 0.5738], ["O", 0.3817, 0.4982, 0.4369], ["Zr", 0.5725, 0.3407, 0.2646], ["O", 0.3477, 0.5707, 0.0494], ["O", 0.9481, 0.1208, 0.7417], ["Zr", 0.0096, 0.211, 0.6137], ["Zr", 0.1082, 0.9377, 0.9629], ["Zr", 0.0322, 0.2371, 0.2267], ["Zr", 0.4464, 0.886, 0.3979], ["O", 0.1793, 0.8656, 0.6389], ["O", 0.7692, 0.9755, 0.8182], ["O", 0.1872, 0.7383, 0.9571], ["O", 0.1857, 0.8916, 0.3992], ["O", 0.8666, 0.5366, 0.5022], ["O", 0.5916, 0.5292, 0.2868], ["O", 0.7479, 0.8621, 0.192], ["O", 0.5171, 0.9225, 0.2312], ["O", 0.4786, 0.3266, 0.6626], ["O", 0.0138, 0.6241, 0.2007], ["O", 0.4396, 0.8922, 0.0076], ["O", 0.3991, 0.7837, 0.5618], ["O", 0.2021, 0.3107, 0.1909], ["O", 0.7709, 0.5117, 0.9928], ["Zr", 0.9109, 0.1351, 0.9105], ["O", 0.2939, 0.3648, 0.8604], ["O", 0.2385, 0.9825, 0.0831], ["O", 0.9587, 0.3452, 0.9113], ["O", 0.8021, 0.6915, 0.7896], ["O", 0.2427, 0.9716, 0.8373], ["O", 0.7602, 0.2356, 0.9375], ["O", 0.3745, 0.016, 0.5097], ["O", 0.783, 0.6855, 0.3307], ["O", 0.3297, 0.7605, 0.7876], ["O", 0.0129, 0.8327, 0.823], ["O", 0.3295, 0.0133, 0.2833], ["O", 0.2409, 0.5451, 0.2496], ["O", 0.1194, 0.2655, 0.4073], ["O", 0.2718, 0.764, 0.186], ["Ta", 0.7627, 0.2162, 0.4299], ["Zr", 0.1083, 0.4024, 0.8286], ["O", 0.3504, 0.1821, 0.0014], ["O", 0.4312, 0.7088, 0.3639], ["O", 0.7443, 0.0612, 0.3728], ["O", 0.6965, 0.3235, 0.134], ["Zr", 0.261, 0.1532, 0.8432], ["O", 0.7353, 0.3857, 0.3715], ["Zr", 0.3865, 0.731, 0.9583], ["Zr", 0.2162, 0.1034, 0.412], ["Zr", 0.3469, 0.922, 0.6826], ["Ta", 0.8492, 0.3616, 0.0489], ["O", 0.6178, 0.0979, 0.6006], ["O", 0.6065, 0.8646, 0.4558], ["O", 0.5229, 0.7123, 0.116], ["O", 0.0327, 0.7073, 0.5939], ["Ta", 0.1858, 0.9029, 0.2295], ["O", 0.3647, 0.1111, 0.7027], ["O", 0.893, 0.7398, 0.0167], ["Zr", 0.4715, 0.4394, 0.7934], ["Zr", 0.3161, 0.3736, 0.0504], ["O", 0.1286, 0.4963, 0.4678]]}, "structure_after_r2scan": {"lattice_angstrom": [[11.312, 0.062, -0.014], [0.062, 11.138, 0.071], [-0.014, 0.071, 11.386]], "sites_fractional": [["Ta", 0.6095, 0.8621, 0.0957], ["O", 0.4016, 0.559, 0.6735], ["O", 0.9926, 0.3928, 0.6654], ["Ta", 0.8515, 0.8291, 0.8873], ["O", 0.506, 0.1962, 0.172], ["O", 0.6119, 0.5949, 0.5235], ["O", 0.9431, 0.4015, 0.1721], ["O", 0.6846, 0.7858, 0.9559], ["O", 0.4947, 0.3726, 0.9679], ["O", 0.1017, 0.1226, 0.9353], ["O", 0.5606, 0.1558, 0.8418], ["O", 0.651, 0.4782, 0.7791], ["O", 0.1489, 0.4694, 0.0018], ["O", 0.9048, 0.2231, 0.3475], ["Zr", 0.4109, 0.0417, 0.1208], ["Ta", 0.6214, 0.0321, 0.7558], ["O", 0.9555, 0.8507, 0.3465], ["O", 0.5176, 0.6231, 0.8846], ["Ta", 0.4446, 0.6209, 0.5282], ["Zr", 0.2456, 0.3976, 0.3554], ["O", 0.1146, 0.5593, 0.7401], ["Ta", 0.7218, 0.5529, 0.4051], ["Zr", 0.5924, 0.2191, 0.0073], ["O", 0.4129, 0.4109, 0.2114], ["O", 0.0877, 0.0648, 0.5317], ["O", 0.5829, 0.2425, 0.4188], ["O", 0.1494, 0.2489, 0.733], ["Zr", 0.9087, 0.758, 0.1976], ["O", 0.6013, 0.0304, 0.0443], ["O", 0.9277, 0.9691, 0.975], ["O", 0.059, 0.8538, 0.1321], ["O", 0.8682, 0.9134, 0.5449], ["Zr", 0.4207, 0.6032, 0.2242], ["Zr", 0.4629, 0.1921, 0.5562], ["O", 0.1087, 0.0709, 0.2651], ["Zr", 0.1555, 0.622, 0.1039], ["O", 0.9231, 0.1949, 0.092], ["O", 0.517, 0.9084, 0.7557], ["Zr", 0.152, 0.7366, 0.7594], ["Ta", 0.0155, 0.5373, 0.5753], ["O", 0.3401, 0.2441, 0.43], ["Ta", 0.688, 0.603, 0.8783], ["Zr", 0.7725, 0.8939, 0.4013], ["Zr", 0.038, 0.8786, 0.5131], ["O", 0.831, 0.2274, 0.5754], ["O", 0.3778, 0.4992, 0.4368], ["Zr", 0.5717, 0.3406, 0.2655], ["O", 0.3448, 0.5727, 0.0477], ["O", 0.9507, 0.1172, 0.7458], ["Zr", 0.0079, 0.2081, 0.6171], ["Zr", 0.1109, 0.9377, 0.9626], ["Zr", 0.0327, 0.2386, 0.2271], ["Zr", 0.4503, 0.8875, 0.3987], ["O", 0.18, 0.866, 0.6381], ["O", 0.7669, 0.9752, 0.8196], ["O", 0.1882, 0.7437, 0.9555], ["O", 0.188, 0.8904, 0.3987], ["O", 0.8651, 0.5371, 0.5029], ["O", 0.5889, 0.5304, 0.2899], ["O", 0.7487, 0.863, 0.1894], ["O", 0.5183, 0.92, 0.2305], ["O", 0.477, 0.3263, 0.6626], ["O", 0.0131, 0.6208, 0.2017], ["O", 0.4389, 0.8932, 0.0083], ["O", 0.4019, 0.7854, 0.5608], ["O", 0.2032, 0.3099, 0.1882], ["O", 0.7693, 0.5126, 0.9933], ["Zr", 0.9127, 0.1395, 0.9129], ["O", 0.29, 0.3624, 0.8624], ["O", 0.2376, 0.9837, 0.0849], ["O", 0.9567, 0.345, 0.9142], ["O", 0.8034, 0.6914, 0.7911], ["O", 0.2421, 0.9709, 0.8366], ["O", 0.7594, 0.2361, 0.9404], ["O", 0.3742, 0.018, 0.5093], ["O", 0.783, 0.6862, 0.33], ["O", 0.3286, 0.7575, 0.7855], ["O", 0.012, 0.8323, 0.8218], ["O", 0.3299, 0.0123, 0.2834], ["O", 0.2383, 0.5464, 0.2461], ["O", 0.1217, 0.2664, 0.3999], ["O", 0.276, 0.7631, 0.1861], ["Ta", 0.7658, 0.2162, 0.4302], ["Zr", 0.1054, 0.4013, 0.8299], ["O", 0.354, 0.1811, 0.0012], ["O", 0.4328, 0.7102, 0.3641], ["O", 0.7391, 0.063, 0.3694], ["O", 0.6945, 0.3245, 0.1344], ["Zr", 0.2643, 0.1548, 0.8429], ["O", 0.739, 0.3852, 0.3674], ["Zr", 0.3866, 0.7318, 0.956], ["Zr", 0.218, 0.1027, 0.4104], ["Zr", 0.3476, 0.9209, 0.6825], ["Ta", 0.8463, 0.3606, 0.0516], ["O", 0.6155, 0.095, 0.6044], ["O", 0.6103, 0.8626, 0.4555], ["O", 0.5225, 0.7101, 0.1139], ["O", 0.033, 0.7082, 0.5927], ["Ta", 0.186, 0.902, 0.2301], ["O", 0.3667, 0.1103, 0.7037], ["O", 0.8979, 0.7386, 0.0169], ["Zr", 0.4737, 0.439, 0.7925], ["Zr", 0.3145, 0.376, 0.0505], ["O", 0.1262, 0.4945, 0.4692]]}, "run_times": ["r²SCAN and HSE06 on the channel's crystal in our DFT code (8 atoms): 8 s on 16 vCPUs (Intel Xeon).", "melt, quench and vibrations of the glass with PET-MAD, 6 runs (104 atoms): 2,234 to 3,612 s each on 4 vCPUs (AMD EPYC).", "r²SCAN relaxation of the glass in our DFT code, 6 runs (104 atoms): 154 to 640 s each on 16 vCPUs (AMD EPYC, Intel Xeon).", "levels of the glass in our DFT code, once with HSE06 and twice with dielectric-dependent PBE0, 6 runs (104 atoms): 223 to 588 s each on 16 vCPUs (AMD EPYC, Intel Xeon).", "melt and quench of the insulator on the channel with PET-MAD, 10 runs (265 atoms): 1,071 to 1,588 s each on 16 vCPUs (AMD EPYC, Intel Xeon).", "r²SCAN relaxation of the stack in our DFT code, 10 runs (361 atoms): 168 to 583 s each on 16 vCPUs (Intel Xeon)."]}